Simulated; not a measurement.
{"property": "capture of carriers at a defect's level", "host": "β-Si₃N₄", "formula": "Si3N4", "space_group": "P6_3/m", "defect": "Hf on a site of Si", "symbol": "Hf_Si", "level": "(0/-1)", "series": ["Capture at the levels of Hf_Si in β-Si₃N₄", "Capture at the (0/-1) level of Hf_Si in β-Si₃N₄, alone and with a neighbouring defect", "Capture at the (0/-1) level of defects on a site of Si in β-Si₃N₄", "Capture at the (0/-1) level of Hf on a cation's site, in several hosts"], "method": "Every value is calculated by DFT, and not measured, in our plane-wave PAW DFT code. Each is under its method's name: the screened hybrid HSE06; DD-r²SCAN, which is r²SCAN with a share of 1/ε∞ = 0.248 of unscreened exact exchange; the middle-range hybrid HISS; or plain r²SCAN, whose gap is too narrow. The cell has 168 sites, on r²SCAN's lattice, with one mean-value k-point and smooth cutoffs centred on 480 eV (HSE06 and HISS) and 510 eV (DD-r²SCAN and r²SCAN). Each charge's start came from a search of many sites, shapes and spins in r²SCAN and HSE06, on an earlier build. HSE06 relaxed those starts. To find two states that a downhill path joins, one charge's structure is then given the other charge and relaxed. Each method relaxed both states at those spins, and followed each along the line through the minima, with closed shells kept unpolarised. Lower electronic states were searched for at both minima's structures, and not at the other points. The points take a looser SCF tolerance than the default, which moved a test's energy by under 0.2 meV. Where the carrier leaves its orbital on the defect, the difference of the two curves is extended as a straight line. Levels have Kumagai and Oba's correction (Phys. Rev. B 89, 195205), and count from that method's own band edges. The ions beyond the cell are added, as a second vibration that a point charge displaces, to the relaxation energies, Huang–Rhys factors, light, barriers and cross-sections. Cross-sections follow Alkauskas, Yan and Van de Walle (Phys. Rev. B 90, 075202), on each method's anharmonic curves. All take HSE06's electron–phonon coupling with the bands within 26 meV of the edge, uncorrected for the cell's charge, and a point charge's Sommerfeld factor at HSE06's harmonic mean mass. That analysis is by our own code. There is no spin–orbit coupling, dispersion term, vibrational entropy or narrowing of the gap by vibrations.", "lab_check": {"result": "This kind missed most of the marks that were set before it was compared with measurements. Only its levels passed. The figures are HSE06's, mostly for Si, Ge and GaN, and no gate oxide or silicon nitride was checked.", "levels": "Passed in HSE06 and DD-r²SCAN, and missed in the other two. 55 of 57 were found, and missed by 0.13 eV on average (10% of the gap), and by up to 0.67. DD-r²SCAN's missed by 0.13, HISS's by 0.18 and r²SCAN's by 0.28. Differences within a host missed by 0.14 eV, which is 90% of their mean size, though those over 0.2 eV had the right sign in 93% of pairs. The only three in oxides (Ga₂O₃ and ZnO) were all about 0.4 eV too shallow (34 to 71% of their depth). HSE06's gaps of GaN and AlN are 8% too narrow, and the other hybrids' 5 to 16% too wide. Oxides' gaps may be further off.", "relaxation_energies": "Missed. 20 were too large by 0.17 eV on average (53% of the measured mean), as an offset and not a factor, and the other hybrids' were larger still. In GaN about 0.07 eV of that comes from how the measured ones are defined. Changes within a host were good to 28%, and those over 0.1 eV had the right sign in 96% of pairs. Ten phonon energies were 37% too low, largely as they leave out the ions beyond the cell.", "light": "Missed. All 16 energies were too low, by 0.45 eV on average (17%; DD-r²SCAN's missed by 12% and HISS's by 11%) and by up to 1.3 in ZnO, though changes over 0.2 eV within a host all had the right sign. Ten widths in GaN were within 11% on average, but their order was unreliable.", "cross_sections": "Missed badly. 30 of 44 got a value. The 16 that release under three times their relaxation energy were off by a median factor of 10, and by up to 10⁵. The other 14 were off by a median factor of about 6,000, and by up to 10¹⁰ or more, nearly all too low, as were all 7 at attractive centres.", "barriers": "Missed. The cross-sections' own had a value for only 11, which missed by 0.02 eV on average, or as much as their size. Of the 16 classical barriers on the curves, 8 were under 0.1 eV, and the rest were 0.12 to 2.3 eV. So a high barrier or a small cross-section here doesn't show that the real capture is slow."}, "known_error": "A random sample, of 69 levels of 25 defects, was repeated in HSE06 in a cell about twice as large, at one k-point. In gaps over 2 eV the levels moved by 0.3% of the gap on average, the relaxation energies by 1.5% of their mean and the barriers by 5% of theirs. In narrower gaps those were 1.3%, 7% and 27%, the last mostly in a few cases. Cross-sections typically moved under twofold, but at worst by over 10⁵ (in Ge). By the later, fuller set of those repeats, about one in nine distances between the minima, and one in seven Huang–Rhys factors, moved by 10% or more. Searching 26 crossings in all coordinates changed their barriers by about 20% of their mean, and lowered 5 by over 0.1 eV. In a small cell, VASP's HSE06 repeated 172 sums of the two relaxation energies to 0.3% of their mean in the wider gaps, and to 0.5% in the narrower. In one more it ended in another electronic state, and was 55% higher. A barrier that rests on an extended curve is rough. Searching 61 defects again, with three times the random moves, found a lower state at 7 of their 183 stable charges (4%).", "definitions": "Q is the mass-weighted distance along the straight line from the higher charge's minimum (x = 0) to the lower's (x = 1). A charge's relaxation energy is its energy at the other's structure above its own minimum. Its phonon energy is from the cell's curvature along Q about that minimum, and its Huang–Rhys factor counts the phonons in its relaxation. A barrier on the curves is the least classical energy at which the two states meet, with the carrier at its band's edge. Tunnelling or a crossing off the line can make a real activation energy far lower, and a repulsive centre's field adds to it. Marcus's is (released − λ)²/4λ, for the mean relaxation energy λ, where the two are within twofold. A capture is inverted if it releases more than the final charge's relaxation energy. Light's energies are vertical ones, between the level and that band's edge. They're given where they lie in the gap and both charges keep the carrier on the defect, and don't show that it glows. A width is at half height, for a Gaussian. It takes one vibration along the line for all those in the cell, and so is narrower than they would give wherever soft and stiff ones both take part. A cross-section is for direct capture by many phonons alone, into one final structure, and is the coefficient over √(3kT/m), with the density-of-states mass. It leaves out capture through excited or hydrogen-like states, other vibrations, Auger capture and light, so a real one can be far larger. The carrier is taken to be in its band, though many oxides trap holes by themselves. A host's atom between the sites, with an empty site beside it, has sometimes just swung aside by about 1 Å, with its bonds whole. A small v is a vacancy.", "band_gap_eV": {"HSE06": 5.77, "DD-r²SCAN": 6.95, "HISS": 6.62, "r²SCAN": 4.99}, "level_above_valence_band_eV": {"HSE06": 4.72, "DD-r²SCAN": 5.29, "HISS": 5.32, "r²SCAN": 4.07}, "distance_between_the_minima_u½Å": {"HSE06": 2.4, "DD-r²SCAN": 2.46, "HISS": 2.44, "r²SCAN": 2.41}, "longest_move_of_an_atom_Å": {"HSE06": 0.15, "DD-r²SCAN": 0.15, "HISS": 0.15, "r²SCAN": 0.14}, "part_of_each_relaxation_energy_from_ions_beyond_the_cell_eV": 0.21, "states": [{"charge": 0, "net_spin_μB": 0, "structure_in_HSE06": "One Hf lies on a 4-fold site of Si, with 5 N at 1.98 to 2.85 Å.", "relaxation_energy_eV": {"HSE06": 1.09, "DD-r²SCAN": 1.19, "HISS": 1.15, "r²SCAN": 1.13}, "phonon_energy_meV": {"HSE06": 36, "DD-r²SCAN": 37, "HISS": 36, "r²SCAN": 37}, "Huang_Rhys_factor": {"HSE06": 26.0, "DD-r²SCAN": 28.0, "HISS": 27.0, "r²SCAN": 27.0}}, {"charge": -1, "net_spin_μB": 1, "structure_in_HSE06": "One Hf lies 0.30 Å from a 4-fold site of Si, with 5 N at 2.00 to 2.72 Å.", "relaxation_energy_eV": {"HSE06": 0.84, "DD-r²SCAN": 0.93, "HISS": 0.9, "r²SCAN": 0.85}, "phonon_energy_meV": {"HSE06": 33, "DD-r²SCAN": 34, "HISS": 34, "r²SCAN": 33}, "Huang_Rhys_factor": {"HSE06": 21.0, "DD-r²SCAN": 23.0, "HISS": 22.0, "r²SCAN": 21.0}}], "electron_capture": {"reaction": "Hf_Si(0) + e⁻ → Hf_Si(-1)", "centre": "neutral", "energy_released_eV": {"HSE06": 1.04, "DD-r²SCAN": 1.66, "HISS": 1.3, "r²SCAN": 0.91}, "barrier_on_the_curves_eV": {"HSE06": 0.02, "HISS": 0.07, "r²SCAN": 0.0}, "Marcus's_barrier_eV": {"HSE06": 0.0, "DD-r²SCAN": 0.09, "HISS": 0.02, "r²SCAN": 0.0}, "emitted_light_eV": {"HSE06": 0.2, "DD-r²SCAN": 0.73, "HISS": 0.4, "r²SCAN": 0.06}, "its_width_at_0_K_eV": {"DD-r²SCAN": 0.49}, "absorbed_light_that_frees_the_carrier_eV": {"HSE06": 2.13, "DD-r²SCAN": 2.85, "HISS": 2.45, "r²SCAN": 2.04}, "doubts_on_the_cross_section": "A value over 6.0e-14 cm² passes what s-wave scattering allows at 300 K, so it only shows that the capture is very fast.", "direct_multiphonon_cross_section_at_300_K_cm²": {"HSE06": 4.5e-14, "DD-r²SCAN": 1.3e-15, "HISS": 1.7e-14, "r²SCAN": 6.6e-14}, "its_range_among_the_hybrids_in_decades": 1.5, "in_HSE06": {"coupling_eV_per_u½Å": 0.071, "coupling_taken_at": "Hf_Si(-1)", "Sommerfeld_factor_at_300_K": 1.0, "coefficient_at_300_K_cm³_per_s": 6.2e-07, "cross_section_cm²": {"150 K": 6e-14, "450 K": 3.8e-14}, "its_activation_energy_near_300_K_eV": -0.01}}, "hole_capture": {"reaction": "Hf_Si(-1) + h⁺ → Hf_Si(0)", "centre": "attractive", "energy_released_eV": {"HSE06": 4.72, "DD-r²SCAN": 5.29, "HISS": 5.32, "r²SCAN": 4.07}, "barrier_on_the_curves_eV": {"HSE06": "over 2.5", "DD-r²SCAN": "over 2.5", "HISS": "over 2.5"}, "Marcus's_barrier_eV": {"HSE06": "over 2.5", "DD-r²SCAN": "over 2.5", "HISS": "over 2.5", "r²SCAN": 2.4}, "emitted_light_eV": {"HSE06": 3.64, "DD-r²SCAN": 4.11, "HISS": 4.18, "r²SCAN": 2.95}, "its_width_at_0_K_eV": {"HSE06": 0.58, "DD-r²SCAN": 0.6, "HISS": 0.6, "r²SCAN": 0.59}, "absorbed_light_that_frees_the_carrier_eV": {"HSE06": 5.57, "DD-r²SCAN": 6.22, "HISS": 6.23, "r²SCAN": 4.93}, "doubts_on_the_cross_section": "In HSE06 the capture releases over three times its relaxation energy, where one vibration gives far too little, and other routes usually take over. The coupling along the line is very weak, as it is where symmetry forbids it, so other vibrations, or a band just past the edge, may carry the capture. An attractive centre often captures much faster through its hydrogen-like states.", "direct_multiphonon_cross_section_at_300_K_cm²": {"HSE06": "under 1e-24", "DD-r²SCAN": "under 1e-24", "HISS": "under 1e-24", "r²SCAN": "under 1e-24"}, "in_HSE06": {"coupling_eV_per_u½Å": 0.0037, "coupling_taken_at": "Hf_Si(0)", "Sommerfeld_factor_at_300_K": 21.0}}, "agreement_between_methods": {"the_level_lies": {"in the gap's upper half": "HSE06, DD-r²SCAN, HISS and r²SCAN"}, "the_lower_barrier_on_the_curves_is": {"the electron's": "HSE06, DD-r²SCAN, HISS and r²SCAN"}, "the_electron's_capture_is": {"inverted": "HSE06, DD-r²SCAN, HISS and r²SCAN"}, "the_hole's_capture_is": {"inverted": "HSE06, DD-r²SCAN, HISS and r²SCAN"}, "range_of_λ_among_the_hybrids_as_percent_of_its_mean": 9}, "atoms_in_HSE06": {"orbital_that_takes_the_carrier": "By Löwdin's projections at x = 0.5 and one k-point, which can make like atoms differ, it has 55% on Hf1 (mostly d), 6% on Si3 (mostly p) and 6% on Si2 (mostly p), and 3% on the half of the atoms that is furthest from the defect.", "bonds_and_near_distances_that_change_most_Å_from_0_to_-1": ["N5–Hf1 2.847 → 2.716", "N4–Hf1 1.998 → 2.087", "Si2–N7 1.727 → 1.780", "N8–Si3 1.727 → 1.780", "N1–Hf1 1.983 → 2.021", "Si1–N3 1.686 → 1.651"], "columns": "atom | place at x = 0, in Å from the defect's middle | move to x = 1, in Å | moments at x = 0 and 1, in μB | Bader charges likewise", "nearest_atoms": ["Hf1 | 0.00 0.00 0.00 | -0.15 0.01 0.00 | 0.00 0.39 | 2.45 2.16", "N1 | 0.40 1.94 0.00 | -0.01 0.02 0.00 | 0.00 0.01 | -2.21 -2.25", "N2 | -0.81 -0.59 -1.72 | 0.04 -0.01 -0.09 | 0.00 0.04 | -2.21 -2.30", "N3 | -0.81 -0.59 1.72 | 0.04 -0.02 0.09 | 0.00 0.04 | -2.21 -2.30", "N4 | 1.83 -0.79 0.00 | -0.06 0.00 0.00 | 0.00 0.01 | -2.21 -2.25", "N5 | -2.34 1.62 0.00 | 0.01 0.01 0.00 | 0.00 0.01 | -2.38 -2.39", "Si1 | 0.13 -0.05 3.01 | 0.04 0.00 0.03 | 0.00 0.01 | 3.19 3.20", "Si2 | -2.16 -1.60 -1.52 | 0.06 0.04 0.07 | 0.00 0.10 | 3.19 3.15", "Si3 | -2.16 -1.60 1.53 | 0.06 0.04 -0.07 | 0.00 0.10 | 3.19 3.15", "N6 | -2.03 -2.47 0.00 | -0.02 -0.08 0.00 | 0.00 0.06 | -2.38 -2.44", "N7 | -2.13 -2.55 -2.96 | 0.00 0.01 0.03 | 0.00 0.01 | -2.39 -2.39", "N8 | -2.13 -2.55 2.97 | 0.00 0.01 -0.03 | 0.00 0.01 | -2.39 -2.38"]}, "curves_in_HSE06": {"columns": "x | Q in u½Å | the cell's energy in eV above its own minimum, of Hf_Si(0) | of Hf_Si(-1). Brackets mark a point that the curve leaves out, as one charge's electrons are changing their state there or before it, and a dash one that wasn't obtained.", "points": ["-1.71 | -4.11 | 2.601 | –", "-1.26 | -3.02 | 1.400 | (2.655)", "-0.82 | -1.98 | 0.601 | (1.816)", "-0.40 | -0.96 | 0.140 | 1.155", "0.00 | 0.00 | 0.000 | 0.637", "0.25 | 0.60 | 0.055 | 0.374", "0.50 | 1.20 | 0.221 | 0.173", "0.75 | 1.80 | 0.496 | 0.045", "1.00 | 2.40 | 0.881 | 0.000", "1.45 | 3.48 | 1.836 | 0.155", "1.87 | 4.49 | 3.058 | 0.616", "2.29 | 5.51 | 4.578 | 1.413", "2.72 | 6.55 | 6.439 | 2.611"]}, "host_crystal": {"primitive_cell_Å": ["0.0000 0.0000 -2.9061", "3.8027 -6.5865 0.0000", "-7.6055 0.0000 0.0000"], "supercell_matrix": [[0, 2, 1], [0, 1, -1], [-4, -1, 0]], "nearest_image_Å": 13.2, "means_over_directions_in_r²SCAN": {"optical_permittivity": 4.02, "static_permittivity": 7.75, "mean_longitudinal_optical_phonon_meV": 130}, "masses_of_one_band_and_valley_in_HSE06": {"electron": {"density_of_states": 0.71, "harmonic_mean": 0.47}, "hole": {"density_of_states": 1.0, "harmonic_mean": 0.96}}}, "run_times": ["HSE06 relaxation and search for lower electronic states in our DFT code, 3 runs (168 atoms): 18 to 22 s each on one H100.", "HSE06 in our DFT code: both charges' relaxations, the points of both curves, and the searches for lower electronic states (168 atoms): 136 s on one H100.", "HSE06 relaxation of the perfect supercell, and band edges in the primitive cell, in our DFT code (168 atoms): 27 s on one H200.", "HSE06 electron–phonon couplings with the band edges in our DFT code (168 atoms): 106 s on one H100.", "DD-r²SCAN in our DFT code: both charges' relaxations, the points of both curves, and the searches for lower electronic states (168 atoms): 165 s on one H100.", "DD-r²SCAN relaxation of the perfect supercell, and band edges in the primitive cell, in our DFT code (168 atoms): 17 s on one H200.", "HISS in our DFT code: both charges' relaxations, the points of both curves, and the searches for lower electronic states (168 atoms): 181 s on one H100.", "HISS relaxation of the perfect supercell, and band edges in the primitive cell, in our DFT code (168 atoms): 37 s on one H200.", "r²SCAN in our DFT code: both charges' relaxations, the points of both curves, and the searches for lower electronic states (168 atoms): 485 s on 32 vCPUs (AMD EPYC 9755).", "r²SCAN relaxation of the perfect supercell, and band edges in the primitive cell, in our DFT code (168 atoms): 12 s on 32 vCPUs (AMD EPYC)."]}